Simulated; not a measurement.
{"formula": "LiTh2Si2", "space_group": "P4/mbm", "property": "optical response and colour of a metal", "method": {"name": "r²SCAN", "program": "dft", "known_error": "In our tests on 21 metals, its reflectance near 633 nm missed the measured one by 4 percentage points in the median, but by 19 to 28 in copper, TiN and AuAl₂, and in an earlier test by 38 in VN."}, "notes": ["The spectrum is that of independent particles, without local fields or spin–orbit coupling. The free electrons' damping isn't calculated, but taken as 0.1 eV. The transitions between bands are smeared by 0.1 eV, and their lifetimes, which would smooth peaks and dips, are left out.", "A reflectance is a flat surface's at normal incidence, and the colour is that of its mirror reflection in daylight. They and ε are means over polarisations. The film is free-standing and has that mean ε, and the sunlight is AM1.5G. The sphere is far smaller than the wavelength, and a value for a range is a mean over photon energy.", "The lowest plasmon is taken as the first energy at which ε₁ rises through zero with an ε₂ under 2, or under 5 if that zero is sharp. The strongest peak of energy loss can lie far higher. Over 8 eV ε₁ often grazes zero, so the plasmon can be many eV wide, and another zero could have counted. Its energy hasn't been tested against measurement."], "structure": {"cell": {"a": 7.381, "c": 4.304}, "sites": [["Li", "2a", 0, 0, 0], ["Th", "4h", 0.1814, 0.6814, 0.5], ["Si", "4g", 0.3854, 0.8854, 0]], "relaxed_in": "r²SCAN", "starting_structure": "a calculated one from the Open Quantum Materials Database"}, "values": {"unscreened_plasma_energy_of_free_electrons_eV": 2.86, "least_unscreened_plasma_energy_over_polarisations_eV": 2.13, "polarisation_of_plasmon_and_onset": "along c", "lowest_plasmon_eV": 14.58, "interband_onset_eV": null, "reflectance_percent": {"450 nm": 57, "550 nm": 55, "633 nm": 54, "650 nm": 54}, "permittivity_at_633_nm": {"ε1": 6.1, "ε2": 25}, "interband_ε2": {"0.5 eV": 37, "0.75 eV": 28, "1 eV": 25, "1.25 eV": 23, "1.5 eV": 24, "2 eV": 25, "3 eV": 14, "5 eV": 5.5}, "colour_CIELAB": {"L*": 79, "a*": 0, "b*": -1, "C*": 1}, "sunlight_absorbed_by_an_opaque_piece_percent": 46, "daylight_through_a_10_nm_film_percent": 19, "width_of_hyperbolic_range_eV": 0.0, "absorption_of_a_small_sphere_in_water_um2_per_um3": {"400 to 700 nm": 13, "700 to 1350 nm": 4.2}, "mean_interband_ε2_from_800_to_2500_nm": 27}, "ground_state": {"method": "r²SCAN", "program": "dft", "energy_above_hull_meV_per_atom": 0, "magnetic_order": "none"}, "notes_on_the_results": {"notes": ["The free electrons' plasma energy is 2.86 eV (2.1 across c and 3.9 along c). The plasmon is given for light polarised along c, where the crystal conducts best. That polarisation's ε₁ first rises through zero at 0.80 eV, but with an ε₂ of 12 that is too damped to count as a plasmon. The lowest zero that is sharp, or has little loss, is the plasmon at 14.58 eV.", "Up to 8 eV, the mean ε₂ of the transitions between bands has a local peak of 8.8 at 6.4 eV. For light polarised along c, the ε₂ of the transitions between bands is already over 1 at 0.3 eV, the lowest energy that is looked at, so no onset is given. A clear window, in which it stays under 1 just above the plasmon, is looked for only where the plasmon lies under 5 eV.", "At 633 nm, depending on the polarisation, it reflects 55% across c and 53% along c, a contrast of 2 points.", "Between 0.5 and 5 eV, a small sphere of it in water absorbs with its most prominent peak at 4.63 eV, where its cross-section for each volume is 82 μm² per μm³ and ε is −2.6 + 5.6i for the polarisation that absorbs most. The sphere's plasmon needs ε₁ near −3.5 and a small ε₂.", "From 4.77 eV to 6.34 eV, ε₁ is negative for one polarisation and positive for another, and that is the widest of several such stretches. But to count as hyperbolic it has to be larger in size than ε₂ in both, and no such range is 0.05 eV wide. Within that stretch it comes nearest at 5.07 eV, where ε is −1.9 + 5.3i across c and 1.8 + 5.1i along c."]}, "run_times": {"this_property": ["r²SCAN single point with independent-particle optics (10 atoms, 250 k-points, 151 bands, k·p interpolation between the k-points): 2.3 min on 4 vCPUs (Intel Xeon)."]}}